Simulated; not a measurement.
{"formula": "Ga2Si2O7", "space_group": "C2/m", "property": "band gap", "method": {"name": "HSE06, without phonons or spin–orbit coupling, but for the values that name the coupling", "program": "dft"}, "structure": {"cell": {"a": 6.279, "b": 8.074, "c": 4.669, "beta": 105.13}, "sites": [["Ga", "4g", 0, 0.3111, 0], ["Si", "4i", 0.2248, 0, 0.4043], ["O", "2c", 0, 0, 0.5], ["O", "4i", 0.4077, 0, 0.7284], ["O", "8j", 0.2305, 0.1667, 0.2092]], "relaxed_in": "r²SCAN", "starting_structure": "a calculated one from the Alexandria database"}, "values": {"band_gap_eV": 5.74, "gap_type": "direct", "valence_top_at": "Γ", "conduction_bottom_at": "Γ", "least_direct_gap_eV": 5.74, "band_gap_with_spin_orbit_eV": 5.74}, "ground_state": {"method": "r²SCAN", "program": "dft", "energy_above_hull_meV_per_atom": 60, "band_gap_eV": 4.56, "magnetic_order": "none"}, "notes_on_the_results": {"notes": ["Spin–orbit coupling doesn't change the gap in r²SCAN on this structure, and so is taken not to change HSE06's.", "The remaining notes are on the crystal's structure and ground state.", "Another structure of this formula, one from Alexandria in space group P2_1/c, lies 28 meV per atom below the crystal."], "on_the_method": {"known_error": "In our tests on crystals other than halides to which it gave 4 to 6 eV, HSE06 missed 14 measured band gaps by 0.4 eV on average, nearly always too narrow, and 28 edges of absorption by as much, either way."}}, "run_times": {"this_property": ["HSE06 single point with band energies (11 atoms, 48 k-points, bands at 5 k-points): 12 s on 16 vCPUs (AMD EPYC).", "r²SCAN+SOC single point with band energies (11 atoms, 80 k-points, with a search for the band edges over many further k-points): 8 s on 16 vCPUs (AMD EPYC).", "Together these used 5.3 vCPU-minutes.", "Of these, the runs added for a study of the band edges with spin–orbit coupling (methods run: r²SCAN+SOC) used 2.1 vCPU-minutes.", "A calculation may also rest on runs that weren't added for it."]}}